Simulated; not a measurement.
{"formula": "SnTeSe4", "space_group": "P2/m", "property": "lattice thermal conductivity", "of": {"temperature_K": 300}, "method": {"name": "the phonons' Boltzmann equation with three-phonon, four-phonon and isotope scattering but none by electrons, and wave-like tunnelling between branches, on forces from r²SCAN+rVV10", "program": "The DFT code, phono3py 4.13 and FourPhonon 1.3, with our own scripts for the force constants", "known_error": "In our test of r²SCAN+rVV10 near 300 K on 14 crystals of layers or chains, and none of molecules, it was typically a factor of 1.4 from the measured value, and mostly too high. None of those was a metal or a magnet, or held hydrogen."}, "notes": ["The crystal is taken as perfectly ordered, and any mixing of its elements on one kind of site, as in a solid solution, would usually lower the conductivity, and greatly if their masses differ widely.", "The conductivity is a mean over directions, for the perfect lattice as it is at 0 K, whether or not that survives to this temperature.", "The force constants were fitted to the forces in 244 randomly displaced supercells, without the long-range forces of Born charges, which need a gap.", "Across weak bonds the value is the least sure: in three layered crystals, other random supercells moved it by 11 to 24%, and the ratio of the best direction to the worst by up to 37%.", "The strongest bonds set the cubic forces' share, which says little of a loosely held atom.", "The carriers' medians are weighted by the heat that each mode carries, and that of the free path needn't be the product of the other two. These medians follow whichever modes still carry the heat, so more scattering can raise them.", "The carriers' speed along a direction is only its part that way, and the figures that name no direction are of the mean.", "Branches are counted from the lowest at each wavevector.", "The phonons' mesh has 2,057 wavevectors, and a listed mode's share of the heat is that of all its equivalent wavevectors together. The modes nearest Γ also stand for the longer waves that the mesh misses, so their shares, and those of the lowest frequencies, depend on the mesh.", "Tunnelling between branches is in the conductivity, and is left out of the shares of the heat and of the medians.", "An element's sites are numbered in the order in which the structure lists them.", "The heat capacity and the diffusivity too are the vibrations' alone.", "The supercells' electrons are smeared by 0.2 eV, which weakens any anomaly that comes from the Fermi surface.", "Wavevectors q are in the reciprocal axes of the conventional cell.", "The values leave out spin–orbit coupling."], "caution": "The crystal's structure or ground state is in some doubt; see the notes after the results.", "values": {"conductivity_W_per_m_K": 3.8, "conductivity_by_axis_W_per_m_K": {"a": 4.7, "b": 5.5, "c": 1.5}, "principal_conductivities_W_per_m_K": [1.1, 4.7, 5.5], "isotopically_pure_conductivity_W_per_m_K": 3.8, "conductivity_in_100_nm_grains_W_per_m_K": 2.6, "conductivity_by_axis_within_one_100_nm_grain_W_per_m_K": {"a": 3.2, "b": 3.9, "c": 0.89}, "frequency_below_which_heat_is_carried_in_100_nm_grains_cm-1": {"50%": 45, "90%": 120}, "percent_of_heat_by_the_lowest_three_branches_in_100_nm_grains": 62, "lattice_thermal_diffusivity_mm2_per_s": 2.6, "isochoric_heat_capacity_MJ_per_m3_K": 1.47, "heat_carriers": {"median_free_path_nm": 36, "median_speed_km_per_s": 1.8, "median_lifetime_ps": 16, "percent_of_heat_capacity_that_carries_half_the_heat": 2.0}, "heat_carriers_along_the_best_direction": {"median_speed_km_per_s": 1.7, "median_lifetime_ps": 12, "percent_of_heat_capacity_that_carries_half_the_heat": 1.5}, "heat_carriers_along_the_worst_direction": {"median_speed_km_per_s": 1.1, "median_lifetime_ps": 54, "percent_of_heat_capacity_that_carries_half_the_heat": 0.17}, "frequency_below_which_heat_is_carried_cm-1": {"50%": 36, "90%": 100}, "percent_of_heat_by_frequency_cm-1": {"0 to 20": 21, "20 to 40": 35, "40 to 60": 19, "60 to 80": 10, "80 to 100": 5, "100 to 120": 3, "120 to 140": 2, "over 140": 5}, "percent_of_heat_by_branch": {"1": 21, "2": 26, "3": 26, "4": 9, "5": 6, "6": 3, "7 to 18": 10}, "modes_that_carry_the_most_heat": [{"branch": 3, "at": "q = (0, 0, 1/11)", "equivalent_wavevectors": 2, "frequency_cm-1": 11, "speed_km_per_s": 2.2, "lifetime_ps": 250, "percent_of_heat": 1.5}, {"branch": 3, "at": "q = (1/11, 0, −1/11)", "equivalent_wavevectors": 2, "frequency_cm-1": 17, "speed_km_per_s": 3.6, "lifetime_ps": 82, "percent_of_heat": 1.4}, {"branch": 3, "at": "q = (1/11, 0, 0)", "equivalent_wavevectors": 2, "frequency_cm-1": 18, "speed_km_per_s": 3.8, "lifetime_ps": 79, "percent_of_heat": 1.4}, {"branch": 3, "at": "q = (0, 1/17, 1/11)", "equivalent_wavevectors": 4, "frequency_cm-1": 21, "speed_km_per_s": 3.6, "lifetime_ps": 45, "percent_of_heat": 1.3}, {"branch": 2, "at": "q = (1/11, 0, 0)", "equivalent_wavevectors": 2, "frequency_cm-1": 10, "speed_km_per_s": 2.1, "lifetime_ps": 230, "percent_of_heat": 1.3}, {"branch": 2, "at": "q = (0, 1/17, 1/11)", "equivalent_wavevectors": 4, "frequency_cm-1": 12, "speed_km_per_s": 2.1, "lifetime_ps": 130, "percent_of_heat": 1.2}, {"branch": 3, "at": "q = (0, 1/17, 0)", "equivalent_wavevectors": 2, "frequency_cm-1": 20, "speed_km_per_s": 3.9, "lifetime_ps": 56, "percent_of_heat": 1.2}, {"branch": 2, "at": "q = (0, 1/17, 0)", "equivalent_wavevectors": 2, "frequency_cm-1": 11, "speed_km_per_s": 2.2, "lifetime_ps": 170, "percent_of_heat": 1.2}], "heat_capacity_weighted_anharmonic_linewidth_percent_of_frequency": 2.8, "cubic_forces_at_classical_thermal_displacements_percent_of_harmonic": 17, "four_phonon_percent_of_heat_carrying_phonons_scattering": 7, "tunnelling_percent_of_conductivity": 4}, "structure": {"cell": {"a": 6.713, "b": 3.881, "c": 6.655, "beta": 109.32}, "sites": [["Sn", "1a", 0, 0, 0], ["Te", "1e", 0.5, 0.5, 0], ["Se", "2m", 0.2383, 0, 0.7379], ["Se", "2n", 0.2399, 0.5, 0.2545]], "relaxed_in": "r²SCAN+rVV10", "starting_structure": "a calculated one from the Alexandria database"}, "ground_state": {"method": "r²SCAN+rVV10", "program": "dft", "energy_above_hull_meV_per_atom": 19, "magnetic_order": "none"}, "notes_on_the_results": {"notes": ["The direction of the lowest principal value lies 1° from the normal to a and b.", "In r²SCAN+rVV10 the crystal has no gap, or one of under 0.1 eV. Heat that electrons carry, which is most of a good metal's, is left out, and so is their scattering of phonons. In our test, InAs, InSb and black phosphorus, whose calculated gaps are under 0.1 eV, came within 13% of their measured conductivities. Cu, TiC and θ-TaN came within 15% of the lattice's part in published calculations that have that scattering, but W was 4 times as high. Al was about 2 to 3.5 times as high as published even without it. TiN, HfN, TaC and NbC, which were checked for their high values, were 4 to 9 times as high as published lattice parts.", "The conductivity would be 8% higher without four-phonon scattering, and 3% lower in the relaxation-time approximation.", "Our own correction for the longest sound waves, which phono3py's mesh samples poorly, gives 8% of the conductivity.", "The grains' walls are taken to scatter every phonon. The conductivity in grains includes 0.15 W/(m K) of tunnelling, which was calculated again with the walls' scattering added to the modes' widths. The values by axis within one grain include tunnelling.", "Tunnelling isn't calculated again for the mean values without four-phonon scattering and with one isotope of each element, but is held at 0.15 W/(m K).", "By the fitted force constants, the lowest optical mode at Γ is 54 cm⁻¹, with 38% of its kinetic energy on Se (20% on Se1 and 18% on Se2), 31% on Te and 30% on Sn; and the lowest mode of the waves that double the cell, at q = (0, 0, 1/2), is 20 cm⁻¹, moving the atoms mostly along a, with 53% of its kinetic energy on Se (27% on Se2 and 26% on Se1), 24% on Te and 23% on Sn. Under 40 cm⁻¹ the fit can be off by tens of cm⁻¹, and can hide a weak instability. A mode can be low because its atoms are heavy, so these shares needn't show which atom is held most loosely.", "A separate calculation of its harmonic spectrum, by frozen waves, found no imaginary mode at its own wavevectors.", "The remaining notes are on the crystal's structure and ground state.", "The ground state's bands, in r²SCAN+rVV10, touch or overlap only slightly, and that functional can close a real gap."]}, "run_times": {"this_property": ["Drawing of randomly displaced supercells: 1 s on 4 vCPUs (Intel Xeon).", "r²SCAN+rVV10 single point, 248 runs: from 11 s (18 atoms, 56 k-points) to 53 s (30 atoms, 60 k-points) on 16 vCPUs (AMD EPYC), summing to 79 min.", "phono3py and FourPhonon, phonon Boltzmann transport with three-phonon scattering and randomly sampled four-phonon processes, after a fit of force constants to given forces (6 atoms, 2,057 three-phonon q-points): 8.2 min on 16 vCPUs (AMD EPYC).", "Together these used 23 vCPU-hours."]}}